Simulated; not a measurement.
{"formula": "EuSi2", "space_group": "I4_1/amd", "property": "phonon-limited electrical resistivity", "method": {"name": "Harmonic phonons and their coupling to each spin's electrons by linear response in PBEsol, without spin–orbit coupling, and then the Boltzmann equation with the spins held in the ground state's order, whose result our own script scales to the converged plasma energies", "program": "dft", "known_error": "It leaves out magnons and disorder of the spins, and in our tests it gave 0.24 to 0.79 times the measured resistivities of seven magnets that are ordered at 300 K, and Fe's current a polarisation of 21%, against 77% measured in a film (arXiv:2412.20531), but no crystal in those tests has f electrons among its bands."}, "notes": ["The mesh of phonons stands for a supercell 12 Å wide.", "The resistivity that is given without an axis is the inverse of the conductivity's mean over directions, any mean free path is a mean too, and each plasma energy a root mean square.", "Magnons and disorder of the spins are left out. They add to the resistivity and mix the two spins' currents, the more so the nearer the ordering temperature is, which isn't calculated here. PBEsol treats the f electrons of Eu as ordinary band electrons, which is wrong where they are nearly localised.", "A magnet's phonons are interpolated plainly, with no correction from the mesh for the Fermi surface, which can put λ a fifth or more off.", "These numbers are for spins that are held in order, which can itself make directions differ. If the real crystal orders only below 300 K, or not at all, then at 300 K its current isn't polarised, and any disordered moments may scatter more than the phonons do.", "It's in PBEsol since we don't run r²SCAN's linear response on magnets.", "The remaining notes are on the crystal's structure and ground state.", "r²SCAN puts Eu's filled 4f levels too high, which narrows the gap of a compound of divalent Eu or closes it, and its volume can be 5% too small. It also binds trivalent Eu too weakly, by about 0.6 eV for each Eu atom beyond its usual error, in our test against measurement.", "r²SCAN can choose the wrong magnetic order in a metal."], "caution": "Some of these results are doubtful; see the notes after them.", "values": {"resistivity_300K_microohm_cm": 37, "principal_resistivity_300K_microohm_cm": [33, 36, 42], "current_weighted_mean_free_path_300K_nm": 8.1, "size_of_the_currents_spin_polarisation_percent": 0, "carriers_by_spin": {"each": {"plasma_energy_eV": 1.8, "states_at_fermi_level_per_eV_per_atom": 0.25, "electron_phonon_coupling_lambda": 0.22, "transport_electron_phonon_coupling": 0.23}}}, "measured": ["The measured Néel temperature is 41 ± 2 K, by magnetic susceptibility, on an epitaxial film (Averyanov et al., Scientific Reports, 2016).", "Measured on EuSi2 (I41/amd): resistivity 37 μΩ cm (film, 56 nm, in the basal plane, 295 K, four-terminal measurement)."], "structure": {"origin_choice": 2, "cell": {"a": 4.274, "c": 13.635}, "sites": [["Eu", "4a", 0, 0.75, 0.125], ["Si", "8e", 0, 0.25, 0.2906]], "relaxed_in": "r²SCAN", "starting_structure": "a measured one from the Crystallography Open Database"}, "ground_state": {"method": "r²SCAN", "program": "dft", "energy_above_hull_meV_per_atom": 0, "magnetic_order": "antiferromagnetic"}, "notes_on_the_results": {"notes": ["The values aren't for the structure given, but for the one to which it relaxes again in PBEsol, where its volume is 5.7% smaller and its cell's proportions change by 3%. The moments within its atoms' spheres are 2% below the ground state's.", "The two spins conduct alike along every direction, so the current isn't polarised.", "Any mean free path isn't scaled to the converged plasma energies, and its convergence wasn't checked. With an eighth of the points on the mesh for the Fermi surface, the resistivity differs by up to 5%. For any spin that carries much of the current, the full mesh's density of states is within 3% of the converged one. The phonons' own mesh wasn't refined. The phonons were calculated directly at none of the wavevectors that would double the magnetic cell, so an instability there could be missed.", "The remaining notes are on the crystal's structure and ground state.", "Learned potentials relaxed some other structures of this formula and put them higher, and DFT didn't calculate them, so one may still be lower."]}, "run_times": {"this_property": ["PBEsol single point (12 atoms, 36 k-points, spin-polarised): 13 s on 4 vCPUs (Intel Xeon).", "PBEsol single point (12 atoms, 432 k-points, spin-polarised): 15 s on 16 vCPUs (Intel Xeon).", "PBEsol relaxation (12 atoms, 144 k-points, spin-polarised, 6 steps): 18 s on 16 vCPUs (Intel Xeon).", "PBEsol DFPT electron–phonon coupling with its ground state and Boltzmann resistivity (12 atoms, 243 k-points, 9-point q-mesh, 4,608-point fine k- and q-mesh, spin-polarised): 2.0 h on 60 vCPUs (Intel Xeon).", "Together these used 119 vCPU-hours."]}}